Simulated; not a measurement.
{"formula": "CuMnVO4", "space_group": "Cmcm", "property": "magnetic ordering temperature, exchange couplings and magnons", "method": {"name": "r²SCAN+U (U = 1.7 eV on Mn and 1 eV on V) fit to collinear orders' energies, with a classical Monte Carlo", "program": "The DFT code and UppASD 6.0.2", "known_error": "On oxides and fluorides with a U it was mostly too low, and came within a quarter of the measured ordering temperature for 7 of 9 in our first test but only 1 of 11 in a second, where it gave 0.1 to 2 times the measured one, and it was far too high for a ferromagnetic iodide."}, "notes": ["The couplings are from the energies of collinear orders, with the relaxed crystal held. 15 runs were made, in cells of up to 28 atoms. The k-meshes have 30 to 60 points.", "The magnons are from linear spin-wave theory without anisotropy.", "The Curie–Weiss temperature is much rougher than an ordering temperature, and can have the wrong sign where couplings compete.", "A coupling's neighbours are the number of such pairs that an atom of its first site has, on average.", "With the same couplings, quantum spins S would have mean-field and Curie–Weiss temperatures (S + 1)/S times as large as these classical ones.", "With a U the couplings and magnons may still be too strong. Classical spins order too low, which can hide that in the temperature.", "The remaining notes are on the crystal's structure and ground state.", "r²SCAN binds monovalent Cu in oxides too weakly against divalent Cu and the metal, by about 0.1 eV for each Cu atom in our test against measurement. So it makes Cu₂O unstable against CuO and Cu, though the real one is stable.", "In our tests on oxides of divalent Mn or Ni, the gap in r²SCAN with a U was mostly too narrow, by up to 1.8 eV.", "r²SCAN+U can choose the wrong magnetic order, or give one to a crystal that really has none."], "values": {"neel_temperature_K": 20, "mean_field_temperature_K": 38, "curie_weiss_temperature_K": -21, "model_keeps_the_order": true, "magnon_bandwidth_meV": 4.1, "fastest_magnon_speed_km_per_s": 1.4, "slowest_magnon_speed_km_per_s": 0.63, "mean_spins_with_what_they_induce_μB": {"Mn": 5.0}, "chief_couplings": [{"pair": "Mn–Mn", "distance_Å": 3.19, "neighbours": 2, "spins": "opposed", "J_meV": -4.1}, {"pair": "Mn–Mn", "distance_Å": 5.24, "neighbours": 4, "spins": "opposed", "J_meV": -0.1}, {"pair": "Mn–Mn", "distance_Å": 5.82, "neighbours": 2, "spins": "parallel", "J_meV": 0.39}, {"pair": "Mn–Mn", "distance_Å": 6.14, "neighbours": 8, "spins": "parallel", "J_meV": 0.24}, {"pair": "Mn–Mn", "distance_Å": 6.37, "neighbours": 2, "spins": "parallel", "J_meV": -0.23}, {"pair": "Mn–Mn", "distance_Å": 6.64, "neighbours": 4, "spins": "opposed", "J_meV": 0.24}]}, "structure": {"cell": {"a": 5.823, "b": 8.725, "c": 6.372}, "sites": [["Cu", "4c", 0, 0.3203, 0.25], ["Mn", "4a", 0, 0, 0], ["V", "4c", 0, 0.6394, 0.25], ["O", "8f", 0, 0.247, 0.5316], ["O", "8g", 0.2447, 0.5204, 0.25]], "relaxed_in": "r²SCAN+U (U = 1.7 eV on Mn and 1 eV on V)", "starting_structure": "a measured one from the Crystallography Open Database"}, "measured": ["The measured magnetic order of its Mn atoms is antiferromagnetic, by magnetic susceptibility and heat capacity, at low temperature (Yahia et al., Inorganic Chemistry, 2005).", "The measured Néel temperature of its Mn atoms is about 20 K, by magnetic susceptibility and heat capacity (Yahia et al., Inorganic Chemistry, 2005).", "A real order can be non-collinear, or repeat over a longer distance than any of the few arrangements that are calculated."], "ground_state": {"method": "r²SCAN+U", "program": "dft", "energy_above_hull_meV_per_atom": 25, "magnetic_order": "antiferromagnetic"}, "notes_on_the_results": {"notes": ["They are fitted to E = −Σ J e·e over pairs of unit vectors, so a positive J favours parallel spins. There are 6 couplings, out to 6.6 Å, which take in those of longer bonds. The fit misses the energies by 0.05 meV per spin, where those energies span 10 meV per spin.", "All of one atom's couplings add up to: Mn +9.93 meV. In such a sum each counts as positive where it favours this order. In the model, parallel spins lie 7.7 meV per spin above this order, with the structure held.", "In the model this order is stable against every small turn, so no spiral, canting or other order lies lower."]}, "run_times": {"this_property": ["r²SCAN+U single point, 9 runs (spin-polarised): from 12 s (14 atoms, 60 k-points) to 44 s (28 atoms, 30 k-points) on 4 vCPUs (AMD EPYC), summing to 3.5 min.", "r²SCAN+U single point, 6 runs (28 atoms, spin-polarised): from 8 s (30 k-points) to 19 s (36 k-points) on 16 vCPUs (AMD EPYC), summing to 68 s.", "UppASD, classical Heisenberg Monte Carlo temperature scan with the model's ground state and spin waves (4 spins and 44 couplings per cell, supercells of some thousands of spins): 16 s on 16 vCPUs (Intel Xeon).", "Together these used 37 vCPU-minutes."]}}